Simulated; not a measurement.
{"formula": "Ni12Al3Ge", "space_group": "P4/mmm", "property": "magnetocrystalline anisotropy and orbital moments", "method": {"name": "r²SCAN with spin–orbit coupling, in the projected form, by second variation, summed by tetrahedra, without the spins' canting", "program": "dft", "known_error": "On 20 ferromagnetic metals in our tests, given their measured structures and orders, it had the measured easy direction for 16 and the anisotropy constant within a factor of two for 10, but another order can reverse its sign. r²SCAN has no unique form for spins that can tilt. On 60 random magnets with small cells, in the DFT code but with smearing, older PAW data and coarser k-meshes, the spin–orbit part in its multicollinear form, which we trust less, differed from the projected form's by a median of 21%, and had the other sign for 6."}, "notes": ["The anisotropy is for 0 K, and includes the dipolar energy. We haven't tested the orbital moments against measurements.", "An element's sites are numbered as they come in the structure."], "caution": "Some of these results are doubtful; see the notes after them.", "structure": {"cell": {"a": 3.527, "c": 14.128}, "sites": [["Ni", "1a", 0, 0, 0], ["Ni", "1b", 0, 0, 0.5], ["Ni", "2g", 0, 0, 0.2506], ["Ni", "4i", 0, 0.5, 0.1249], ["Ni", "4i", 0, 0.5, 0.375], ["Al", "1c", 0.5, 0.5, 0], ["Al", "2h", 0.5, 0.5, 0.2492], ["Ge", "1d", 0.5, 0.5, 0.5]], "relaxed_in": "r²SCAN", "starting_structure": "a calculated one from the Alexandria database"}, "values": {"anisotropy_constant_MJ_per_m3": 0.022, "anisotropy_energy_meV_per_magnetic_atom": 0.0022, "easy_axis": "c", "direction_is_clear_of_the_k_point_error": false, "spin_magnetisation_T": 0.21, "orbital_moments_μB": {"spins along c": {"Ni1": 0.018, "Ni2": 0.007, "Ni3": 0.016, "Ni4": 0.022, "Ni5": 0.018}, "spins along a": {"Ni1": 0.022, "Ni2": 0.012, "Ni3": 0.022, "Ni4": 0.02, "Ni5": 0.014}}}, "ground_state": {"method": "r²SCAN", "program": "dft", "energy_above_hull_meV_per_atom": 1, "magnetic_order": "ferromagnetic"}, "notes_on_the_results": {"notes": ["Spin–orbit coupling is added to the collinear state by second variation. In r²SCAN the spin moments within atomic spheres are Ni1 0.37, Ni2 0.18, Ni3 0.36, Ni4 0.37, Ni5 0.27, Al1 −0.04, Al2 −0.03 μB.", "The easy axis comes out as c. Spins at right angles to it, along a, cost 0.0022 meV per magnetic atom more, so K = 0.0216 MJ/m³, to within about 0.0268 from the k-points and how they are summed. K is too near its error, so which direction is easier isn't settled.", "In meV per magnetic atom, the energy along a less that along c is made of +0.0009 from spin–orbit coupling in second variation with smearing, +0.0013 from removing the smearing and +0.0000 from the dipolar fields between the atoms (without a sample's shape). Half the change in each element's spin–orbit energy is Ni +0.0010, Al +0.0000, Ge −0.0002. That splits what two elements cause together equally between them, and would add up to the first part if second order were exact. The shares leave out what removing the smearing adds, so they are at best a rough guide to which element causes the anisotropy.", "Orbital moments are means over a site's atoms, projected on orthogonalised (Löwdin) atomic orbitals, in second variation, and positive where parallel to the atom's spin.", "The anisotropy field 2|K|/M would be 0.261 T and the hardness 0.79, but no field, magnetic hardness or energy product is given as a value, since K's sign isn't settled.", "The dipolar part is summed over the spin density of the run without spin–orbit coupling. It leaves out each atom's field on itself, taking an atom to be all the points that lie nearest to it. With touching spheres as the atoms, it would be −0.0001 meV per magnetic atom, in place of +0.0000.", "In its projected form, r²SCAN sees the spin density only along the direction that is being tested, so a tilt of the spins away from that direction has no exchange field. Symmetry lets the spins cant when they lie along some of these directions. The projected form leaves out the energy of that canting, which can exceed the whole anisotropy, and reverse its sign.", "The finest k-mesh has 2,904 points. The directions' energies are summed on it by tetrahedra, which have no smearing but converge more slowly with the k-mesh. The density, the spin and orbital moments and the elements' shares have a Gaussian smearing of 0.1 eV. The PAW data and the cutoff, of 528 eV, are the defaults of the DFT code.", "The remaining notes are on the crystal's structure and ground state.", "DFT often gives a metal weak moments that the real one lacks, so this one's may not be real."]}, "run_times": {"this_property": ["r²SCAN single point (16 atoms, 363 k-points, spin-polarised): 22 s on 8 vCPUs (Intel Xeon).", "NumPy and SciPy, dipolar sum over the spin density: 6 s on 8 vCPUs (Intel Xeon).", "r²SCAN single point with force-theorem magnetic anisotropy, continued from the converged state (16 atoms, 363 k-points, 2,904-point k-mesh for the non-self-consistent bands, spin-polarised): 3.6 min on 8 vCPUs (Intel Xeon).", "Together these used 32 vCPU-minutes."]}}